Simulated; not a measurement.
{"formula": "CaZn(TeO3)2", "space_group": "C2/c", "property": "lattice thermal conductivity", "of": {"temperature_K": 300}, "method": {"name": "the phonons' Boltzmann equation with three-phonon, four-phonon and isotope scattering, and wave-like tunnelling between branches, on forces from r²SCAN+rVV10", "program": "The DFT code, phono3py 4.13 and FourPhonon 1.3, with our own scripts for the force constants", "known_error": "Our test against measurement left out runs that failed such a check."}, "notes": ["The crystal is taken as perfectly ordered, and any mixing of its elements on one kind of site, as in a solid solution, would usually lower the conductivity, and greatly if their masses differ widely.", "An element's sites are numbered in the order in which the structure lists them.", "Wavevectors q are in the reciprocal axes of the conventional cell. After ≡ comes the shortest equivalent one.", "The values leave out spin–orbit coupling.", "The remaining notes are on the crystal's structure and ground state.", "The gap in r²SCAN+rVV10 is typically 20 to 30% too narrow, by our tests."], "caution": "Some of these results are doubtful; see the notes after them.", "values": {"conductivity_W_per_m_K": null}, "structure": {"cell": {"a": 8.613, "b": 13.644, "c": 5.803, "beta": 98.61}, "sites": [["Ca", "4e", 0, 0.1579, 0.25], ["Zn", "4e", 0, 0.7512, 0.25], ["Te", "8f", 0.2032, 0.4076, 0.1658], ["O", "8f", 0.0831, 0.2975, 0.0477], ["O", "8f", 0.1528, 0.1621, 0.6237], ["O", "8f", 0.1817, 0.0714, 0.0746]], "relaxed_in": "r²SCAN+rVV10", "starting_structure": "a calculated one from the Alexandria database"}, "ground_state": {"method": "r²SCAN+rVV10", "program": "dft", "energy_above_hull_meV_per_atom": 77, "magnetic_order": "none"}, "notes_on_the_results": {"notes": ["The conductivity isn't settled, since much of the heat would pass by tunnelling between modes, which this method overestimates in a crystal of weakly bound layers, chains or molecules.", "The solution itself came to 1.27 W/(m K), as a mean over directions. That and the figures below may be far off, and count as no values. The force constants were fitted to the forces in 70 randomly displaced supercells, with Born charges found by perturbation theory with r²SCAN.", "By direction, the solution came to 1.24 W/(m K) along a, 0.70 along b and 1.83 along c, and its principal values are 0.70, 1.21 and 1.92. The lowest lies along b. The lowest isn't settled, since much of it is tunnelling between modes, which this method overestimates across weakly bound layers or chains.", "The heat capacity is 1.95 MJ/(m³ K). In displacements as large as classical thermal motion's, the cubic forces are 17% of the harmonic ones. The strongest bonds set that figure, which says little of a loosely held atom. Over all the modes, most of which carry little heat, the phonons' widths are on average 4.7% of their frequencies. Four-phonon collisions make 22% of the scattering of those that carry the heat.", "Half of the heat is carried by phonons below 42 cm⁻¹, and nine tenths below 223, in a spectrum that reaches 813 and whose widest gap runs from 468 to 680. Half is carried by free paths of over 5.6 nm, in modes that hold 1.8% of the heat capacity. Half is carried by phonons that are faster than 1.7 km/s, and half by those that live longer than 3.4 ps. These medians follow whichever modes still carry the heat, so more scattering can raise them.", "By frequency, in steps of 50 cm⁻¹ from zero, the shares of the heat are 57, 19, 7, 5, 4 and 3%, with 5% above 300. By branch, counted from the lowest at each wavevector, the first 6 carry 19, 22, 18, 5, 3 and 2%, and the other 54 together 31%.", "These are the 8 modes with the largest shares of the heat on this mesh of 378 wavevectors, each with its number of equivalent wavevectors, its frequency, speed and lifetime, and their joint share: branch 1 at q = (1/7, 0, 0), ×2, 12 cm⁻¹, 3.0 km/s, 38 ps, 3.5%; branch 3 at q = (0, 0, 1/9), ×2, 32 cm⁻¹, 4.8 km/s, 8.2 ps, 2.3%; branch 3 at q = (1/7, 0, 0), ×2, 20 cm⁻¹, 3.5 km/s, 16 ps, 2.1%; branch 2 at q = (0, 0, 1/9), ×2, 12 cm⁻¹, 2.1 km/s, 37 ps, 1.9%; branch 2 at q = (1/7, 0, −1/9), ×2, 18 cm⁻¹, 2.3 km/s, 32 ps, 1.9%; branch 3 at q = (0, 1/3, 1/9), ×4, 38 cm⁻¹, 4.2 km/s, 4.1 ps, 1.9%; branch 2 at q = (1/7, 1/3, 0), ×4, 18 cm⁻¹, 1.9 km/s, 18 ps, 1.7%; branch 2 at q = (0, 1/3, 1/9), ×4, 21 cm⁻¹, 1.9 km/s, 13 ps, 1.2%. The modes nearest Γ also stand for the longer waves that the mesh misses, so their shares, and those of the lowest frequencies, depend on the mesh. The four-phonon rates are sampled at random, so the lifetime and share of a mode that is scattered mostly that way can be far off.", "It would be 22% higher without four-phonon scattering, the same with one isotope of each element, and 1% lower by relaxation times, which treat every collision as resisting the flow. Tunnelling between modes gives 30% of it, or 0.38 W/(m K), which is left out of the shares of the heat above. Our own correction for the longest sound waves, which phono3py's mesh samples poorly, gives 8% of the conductivity. In grains of 100 nm, whose walls scatter every phonon, it is 1.16 W/(m K), or 91% as much. That includes 0.38 W/(m K) of tunnelling, which was calculated again with the walls' scattering added to the modes' widths. Of the heat in those grains, tunnelling aside, half is carried below 48 cm⁻¹ and nine tenths below 237, and the lowest three branches carry 54%. Tunnelling isn't calculated again for the mean values without four-phonon scattering and with one isotope of each element, but is held at 0.38 W/(m K).", "By the fitted force constants, the lowest optical mode at Γ is 41 cm⁻¹, with 38% of its kinetic energy on O (16% on O3 and 13% on O2), 37% on Zn and 18% on Te; and the lowest mode of the waves that double the cell, at the zone-boundary point q = (1, 0, 0) ≡ (0, 1, 0), is 24 cm⁻¹, with 48% of its kinetic energy on Te, 23% on O and 20% on Zn. Under 40 cm⁻¹ the fit can be off by tens of cm⁻¹, and can hide a weak instability. A mode can be low because its atoms are heavy, so these shares needn't show which atom is held most loosely.", "At 300 K its phonons are strongly damped. Heat then also shifts their frequencies, which is left out, and can change the value by a third or more.", "A separate calculation of its harmonic spectrum, by frozen waves, found no imaginary mode at its own wavevectors."]}, "run_times": {"this_property": ["Drawing of randomly displaced supercells: 3 s on 4 vCPUs (AMD EPYC).", "r²SCAN+rVV10 single point, 74 runs: from 8 s (60 atoms, 4 k-points) to 33 s (100 atoms, 2×2×2 k-mesh) on 16 vCPUs, summing to 18 min.", "r²SCAN DFPT permittivity and Born charges with their ground state (20 atoms, 24 k-points, further k-points of its own for the field's response): 15 s on 16 vCPUs (AMD EPYC).", "phono3py and FourPhonon, phonon Boltzmann transport with three-phonon scattering and randomly sampled four-phonon processes, after a fit of force constants to given forces (20 atoms, 378 three-phonon q-points): 13 min on 16 vCPUs (AMD EPYC).", "Together these used 8.5 vCPU-hours."]}}